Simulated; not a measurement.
{"formula": "Mg3Ge6P8", "space_group": "P4_332", "property": "band gap under pressure", "method": {"name": "r²SCAN, from cells of slightly less and more volume with the shape and atoms relaxed, at 0 K", "program": "dft", "known_error": "In our tests of r²SCAN on nine mostly stiff crystals without moments, the gap's dE/d ln V was on average 1.0 eV from the measured one and its dE/dP 7 meV per GPa, though a soft crystal's error per GPa can be many times that."}, "notes": ["The remaining notes are on the crystal's structure and ground state.", "The gap in r²SCAN is typically 20 to 30% too narrow, by our tests."], "caution": "Some of these results are doubtful; see the notes after them.", "values": {"gap_slope_with_pressure_meV_per_GPa": -5.5, "gap_slope_with_log_volume_eV": 0.28, "least_direct_gap_slope_with_log_volume_eV": 0.03, "hydrostatic_bulk_modulus_GPa": 51.8}, "structure": {"cell": {"a": 11.479}, "sites": [["Mg", "4a", 0.125, 0.125, 0.125], ["Mg", "8c", 0.4879, 0.4879, 0.4879], ["Ge", "24e", 0.0432, 0.3194, 0.4184], ["P", "8c", 0.3536, 0.3536, 0.3536], ["P", "24e", 0.1048, 0.1339, 0.3709]], "relaxed_in": "r²SCAN", "starting_structure": "a calculated one from the Open Quantum Materials Database"}, "ground_state": {"method": "r²SCAN", "program": "dft", "energy_above_hull_meV_per_atom": 34, "band_gap_eV": 1.88, "magnetic_order": "none"}, "notes_on_the_results": {"notes": ["With 2% less and more volume (steps of 0.02 in ln V), and the shape and atoms relaxed, the pressure changes by +1.08 and −1.00 GPa, which is a bulk modulus of 51.8 GPa.", "The r²SCAN gap changes by −7 meV when squeezed and by +5 meV when stretched, so dE/d ln V is 0.28 eV and dE/dP is −5.5 meV per GPa.", "The least direct gap changes by −2 meV when squeezed and by −1 meV when stretched, so its dE/d ln V is 0.03 eV and its dE/dP is −0.6 meV per GPa. The two sides differ, so that slope is rough.", "A slope of under 1 eV in the volume is within the method's error, so even its sign is unsure."]}, "run_times": {"this_property": ["r²SCAN relaxation in a fixed cell, 3 runs (68 atoms, 32 k-points): from 55 s (3 steps) to 3.0 min (5 steps) on 16 vCPUs (Intel Xeon), summing to 5.8 min.", "r²SCAN single point with band energies, 3 runs (68 atoms, 2×2×2 k-mesh, bands at 23 k-points): 86 s to 2.3 min each on 16 vCPUs (Intel Xeon), summing to 5.2 min.", "Together these used 2.9 vCPU-hours."]}}